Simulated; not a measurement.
{"property": "capture of carriers at a defect's level", "host": "crystalline InGaZnO₄, with Ga and Zn ordered in rows", "formula": "InGaZnO4", "space_group": "P2/m", "defect": "Ga on a site of Zn next to N on a site of O", "symbol": "Ga_Zn–N_O", "level": "(+1/0)", "lies_on": "site 3 of O's 4 kinds (2 Ga and 2 Zn at a mean 2.03 Å in the crystal)", "method": "Every value is calculated by DFT, and not measured, in our plane-wave PAW DFT code. Each is under its method's name: the screened hybrid HSE06; DD-r²SCAN, which is r²SCAN with a share of 1/ε∞ = 0.247 of unscreened exact exchange; the middle-range hybrid HISS; or plain r²SCAN, whose gap is too narrow. The cell has 168 sites, on r²SCAN's lattice, with one mean-value k-point and smooth cutoffs centred on 510 eV (HSE06 and HISS) and 540 eV (DD-r²SCAN and r²SCAN). Each charge's start came from a search of many sites, shapes and spins in r²SCAN and HSE06, on an earlier build. HSE06 relaxed those starts. To find two states that a downhill path joins, one charge's structure is then given the other charge and relaxed. Each method relaxed both states at those spins, and followed each along the line through the minima, with closed shells kept unpolarised. Lower electronic states were searched for at both minima's structures, and not at the other points. The points take a looser SCF tolerance than the default, which moved a test's energy by under 0.2 meV. Where the carrier leaves its orbital on the defect, the difference of the two curves is extended as a straight line. Levels have Kumagai and Oba's correction (Phys. Rev. B 89, 195205), and count from that method's own band edges. The ions beyond the cell are added, as a second vibration that a point charge displaces, to the relaxation energies, Huang–Rhys factors, light, barriers and cross-sections. Cross-sections follow Alkauskas, Yan and Van de Walle (Phys. Rev. B 90, 075202), on each method's anharmonic curves. All take HSE06's electron–phonon coupling with the bands within 26 meV of the edge, uncorrected for the cell's charge, and a point charge's Sommerfeld factor at HSE06's harmonic mean mass. That analysis is by our own code. There is no spin–orbit coupling, dispersion term, vibrational entropy or narrowing of the gap by vibrations.", "lab_check": {"result": "This kind missed most of the marks that were set before it was compared with measurements. Only its levels passed. The figures are HSE06's, mostly for Si, Ge and GaN, and no gate oxide or silicon nitride was checked.", "levels": "Passed in HSE06 and DD-r²SCAN, and missed in the other two. 55 of 57 were found, and missed by 0.13 eV on average (10% of the gap), and by up to 0.67. DD-r²SCAN's missed by 0.13, HISS's by 0.18 and r²SCAN's by 0.28. Differences within a host missed by 0.14 eV, which is 90% of their mean size, though those over 0.2 eV had the right sign in 93% of pairs. The only three in oxides (Ga₂O₃ and ZnO) were all about 0.4 eV too shallow (34 to 71% of their depth). HSE06's gaps of GaN and AlN are 8% too narrow, and the other hybrids' 5 to 16% too wide. Oxides' gaps may be further off.", "relaxation_energies": "Missed. 20 were too large by 0.17 eV on average (53% of the measured mean), as an offset and not a factor, and the other hybrids' were larger still. In GaN about 0.07 eV of that comes from how the measured ones are defined. Changes within a host were good to 28%, and those over 0.1 eV had the right sign in 96% of pairs. Ten phonon energies were 37% too low, largely as they leave out the ions beyond the cell.", "light": "Missed. All 16 energies were too low, by 0.45 eV on average (17%; DD-r²SCAN's missed by 12% and HISS's by 11%) and by up to 1.3 in ZnO, though changes over 0.2 eV within a host all had the right sign. Ten widths in GaN were within 11% on average, but their order was unreliable.", "cross_sections": "Missed badly. 30 of 44 got a value. The 16 that release under three times their relaxation energy were off by a median factor of 10, and by up to 10⁵. The other 14 were off by a median factor of about 6,000, and by up to 10¹⁰ or more, nearly all too low, as were all 7 at attractive centres.", "barriers": "Missed. The cross-sections' own had a value for only 11, which missed by 0.02 eV on average, or as much as their size. Of the 16 classical barriers on the curves, 8 were under 0.1 eV, and the rest were 0.12 to 2.3 eV. So a high barrier or a small cross-section here doesn't show that the real capture is slow."}, "known_error": "A random sample, of 69 levels of 25 defects, was repeated in HSE06 in a cell about twice as large, at one k-point. In gaps over 2 eV the levels moved by 0.3% of the gap on average, the relaxation energies by 1.5% of their mean and the barriers by 5% of theirs. In narrower gaps those were 1.3%, 7% and 27%, the last mostly in a few cases. Cross-sections typically moved under twofold, but at worst by over 10⁵ (in Ge). By the later, fuller set of those repeats, about one in nine distances between the minima, and one in seven Huang–Rhys factors, moved by 10% or more. Searching 26 crossings in all coordinates changed their barriers by about 20% of their mean, and lowered 5 by over 0.1 eV. In a small cell, VASP's HSE06 repeated 172 sums of the two relaxation energies to 0.3% of their mean in the wider gaps, and to 0.5% in the narrower. In one more it ended in another electronic state, and was 55% higher. A barrier that rests on an extended curve is rough. Searching 61 defects again, with three times the random moves, found a lower state at 7 of their 183 stable charges (4%).", "definitions": "Q is the mass-weighted distance along the straight line from the higher charge's minimum (x = 0) to the lower's (x = 1). A charge's relaxation energy is its energy at the other's structure above its own minimum. Its phonon energy is from the cell's curvature along Q about that minimum, and its Huang–Rhys factor counts the phonons in its relaxation. A barrier on the curves is the least classical energy at which the two states meet, with the carrier at its band's edge. Tunnelling or a crossing off the line can make a real activation energy far lower, and a repulsive centre's field adds to it. Marcus's is (released − λ)²/4λ, for the mean relaxation energy λ, where the two are within twofold. A capture is inverted if it releases more than the final charge's relaxation energy. Light's energies are vertical ones, between the level and that band's edge. They're given where they lie in the gap and both charges keep the carrier on the defect, and don't show that it glows. A width is at half height, for a Gaussian. It takes one vibration along the line for all those in the cell, and so is narrower than they would give wherever soft and stiff ones both take part. A cross-section is for direct capture by many phonons alone, into one final structure, and is the coefficient over √(3kT/m), with the density-of-states mass. It leaves out capture through excited or hydrogen-like states, other vibrations, Auger capture and light, so a real one can be far larger. The carrier is taken to be in its band, though many oxides trap holes by themselves. A host's atom between the sites, with an empty site beside it, has sometimes just swung aside by about 1 Å, with its bonds whole. A small v is a vacancy.", "notes_with_values_in_HSE06_unless_they_name_another_method": ["Some of these results are doubtful; see the notes after them."], "band_gap_eV": {"HSE06": 3.02, "DD-r²SCAN": 4.08, "HISS": 4.04, "r²SCAN": 1.79}, "level_above_valence_band_eV": {"HSE06": 1.16, "DD-r²SCAN": 1.89, "HISS": 1.84, "r²SCAN": 0.31}, "distance_between_the_minima_u½Å": {"HSE06": 4.56, "DD-r²SCAN": 4.71, "HISS": 4.78, "r²SCAN": 4.41}, "longest_move_of_an_atom_Å": {"HSE06": 0.32, "DD-r²SCAN": 0.33, "HISS": 0.33, "r²SCAN": 0.3}, "part_of_each_relaxation_energy_from_ions_beyond_the_cell_eV": 0.26, "states": [{"charge": 1, "net_spin_μB": 1, "structure_in_HSE06": "One Ga lies on a 5-fold site of Zn, with 4 O at 1.85 to 1.88 Å. One N lies on a 4-fold site of O, with 2 Ga at 1.91 Å and 1 Zn at 1.98 Å. Those two atoms are 2.62 Å apart.", "relaxation_is_a_rough_one_from_an_extended_curve_in": "r²SCAN", "relaxation_energy_eV": {"HSE06": 1.24, "DD-r²SCAN": 1.45, "HISS": 1.57, "r²SCAN": 1.08}, "phonon_energy_meV": {"HSE06": 22, "DD-r²SCAN": 23, "HISS": 23, "r²SCAN": 20}, "Huang_Rhys_factor": {"HSE06": 48.0, "DD-r²SCAN": 55.0, "HISS": 60.0, "r²SCAN": 44.0}}, {"charge": 0, "net_spin_μB": 0, "structure_in_HSE06": "One Ga lies on a 5-fold site of Zn, with 4 O at 1.89 to 2.01 Å and 1 N at 2.00 Å. One N lies on a 4-fold site of O, with 3 Ga at 1.89 to 2.00 Å and 1 Zn at 1.97 Å. Those two atoms are 2.00 Å apart.", "relaxation_energy_eV": {"HSE06": 1.64, "DD-r²SCAN": 1.72, "HISS": 1.77, "r²SCAN": 1.48}, "phonon_energy_meV": {"HSE06": 32, "DD-r²SCAN": 32, "HISS": 33, "r²SCAN": 31}, "Huang_Rhys_factor": {"HSE06": 46.0, "DD-r²SCAN": 49.0, "HISS": 50.0, "r²SCAN": 43.0}}], "electron_capture": {"reaction": "Ga_Zn–N_O(+1) + e⁻ → Ga_Zn–N_O(0)", "centre": "attractive", "energy_released_eV": {"HSE06": 1.86, "DD-r²SCAN": 2.19, "HISS": 2.21, "r²SCAN": 1.48}, "barrier_on_the_curves_eV": {"HSE06": 0.01, "DD-r²SCAN": 0.05, "HISS": 0.04, "r²SCAN": 0.0}, "Marcus's_barrier_eV": {"HSE06": 0.03, "DD-r²SCAN": 0.06, "HISS": 0.04, "r²SCAN": 0.01}, "emitted_light_eV": {"HSE06": 0.22, "DD-r²SCAN": 0.47, "HISS": 0.43}, "absorbed_light_that_frees_the_carrier_eV": {"DD-r²SCAN": 3.64, "HISS": 3.78}, "direct_multiphonon_cross_section_at_300_K_cm²": {"HSE06": 1.5e-14, "DD-r²SCAN": 5e-15, "HISS": 6.6e-15, "r²SCAN": 1.8e-14}, "its_range_among_the_hybrids_in_decades": 0.5, "in_HSE06": {"coupling_eV_per_u½Å": 0.01, "coupling_taken_at": "Ga_Zn–N_O(0)", "Sommerfeld_factor_at_300_K": 6.9, "coefficient_at_300_K_cm³_per_s": 3.4e-07, "cross_section_cm²": {"150 K": 2.8e-14, "450 K": 9.6e-15}, "its_activation_energy_near_300_K_eV": -0.03}}, "hole_capture": {"reaction": "Ga_Zn–N_O(0) + h⁺ → Ga_Zn–N_O(+1)", "centre": "neutral", "energy_released_eV": {"HSE06": 1.16, "DD-r²SCAN": 1.89, "HISS": 1.84, "r²SCAN": 0.31}, "barrier_rests_on_an_extended_curve_in": "DD-r²SCAN and r²SCAN", "barrier_on_the_curves_eV": {"HSE06": 0.0, "DD-r²SCAN": 0.07, "HISS": 0.02}, "Marcus's_barrier_eV": {"HSE06": 0.01, "DD-r²SCAN": 0.02, "HISS": 0.0, "r²SCAN": 0.18}, "emitted_light_eV": {"DD-r²SCAN": 0.44, "HISS": 0.26}, "absorbed_light_that_frees_the_carrier_eV": {"HSE06": 2.8, "DD-r²SCAN": 3.61, "HISS": 3.61}, "doubts_on_the_cross_section": "A value over 2.1e-14 cm² passes what s-wave scattering allows at 300 K, so it only shows that the capture is very fast.", "direct_multiphonon_cross_section_at_300_K_cm²": {"HSE06": 7.6e-14, "DD-r²SCAN": 1.2e-14, "HISS": 4.2e-14, "r²SCAN": 7.5e-17}, "its_range_among_the_hybrids_in_decades": 0.8, "in_HSE06": {"coupling_eV_per_u½Å": 0.03, "coupling_taken_at": "Ga_Zn–N_O(+1)", "Sommerfeld_factor_at_300_K": 1.0, "coefficient_at_300_K_cm³_per_s": 6.2e-07, "cross_section_cm²": {"150 K": 1.2e-13, "450 K": 5.4e-14}, "its_activation_energy_near_300_K_eV": -0.02}}, "agreement_between_methods": {"the_level_lies": {"in the gap's lower half": "HSE06, DD-r²SCAN, HISS and r²SCAN"}, "the_lower_barrier_on_the_curves_is": {"neither, within 0.05 eV or both too high": "HSE06, DD-r²SCAN and HISS", "the electron's": "r²SCAN"}, "the_electron's_capture_is": {"inverted": "HSE06, DD-r²SCAN and HISS", "not inverted": "r²SCAN"}, "the_hole's_capture_is": {"not inverted": "HSE06 and r²SCAN", "inverted": "DD-r²SCAN and HISS"}, "range_of_λ_among_the_hybrids_as_percent_of_its_mean": 15}, "atoms_in_HSE06": {"orbital_that_takes_the_carrier": "By Löwdin's projections at x = 0.5 and one k-point, which can make like atoms differ, it has 64% on N1 (mostly p), 6% on O2 (mostly p) and 5% on O3 (mostly p), and 1% on the half of the atoms that is furthest from the defect.", "bonds_and_near_distances_that_change_most_Å_from_+1_to_0": ["Ga1–N1 2.616 → 2.002", "O1–Ga1 1.845 → 2.008", "O4–Ga1 1.880 → 1.960", "Zn3–O6 2.314 → 2.391", "O2–Zn2 2.024 → 1.968", "Ga4–O3 1.917 → 1.862"], "columns": "atom | place at x = 0, in Å from the defect's middle | move to x = 1, in Å | moments at x = 0 and 1, in μB | Bader charges likewise", "nearest_atoms": ["Ga1 | -0.04 -0.02 -1.31 | 0.03 0.02 0.30 | 0.02 0.00 | 1.97 1.96", "N1 | 0.04 0.02 1.31 | -0.01 0.00 -0.32 | 0.74 0.00 | -1.20 -1.64", "O1 | -0.06 -0.04 -3.15 | -0.01 -0.01 0.14 | 0.00 0.00 | -1.33 -1.31", "O2 | 0.02 1.77 -0.86 | 0.01 0.12 -0.19 | 0.03 0.00 | -1.34 -1.36", "O3 | 1.55 -0.87 -0.86 | 0.10 -0.05 -0.19 | 0.03 0.00 | -1.34 -1.36", "O4 | -1.64 -0.94 -0.94 | -0.07 -0.04 -0.07 | 0.01 0.00 | -1.34 -1.35", "Ga2 | 0.00 1.92 1.55 | -0.01 -0.09 -0.03 | 0.02 0.00 | 1.92 1.89", "Ga3 | 1.67 -0.96 1.55 | -0.08 0.04 -0.03 | 0.02 0.00 | 1.92 1.89", "Zn1 | -1.66 -0.96 1.54 | 0.05 0.03 -0.01 | 0.03 0.00 | 1.31 1.29", "O5 | -1.63 -0.94 3.51 | -0.01 0.00 -0.01 | 0.03 0.00 | -1.30 -1.31", "Ga4 | 3.25 -0.01 -1.06 | 0.03 0.00 -0.01 | 0.00 0.00 | 2.00 2.00", "Zn2 | -1.68 2.83 -1.14 | -0.01 0.01 0.00 | 0.00 0.00 | 1.36 1.36", "Zn3 | 1.61 0.94 -7.12 | -0.01 -0.01 0.06 | 0.00 0.00 | 1.36 1.35", "O6 | 1.53 0.90 -9.43 | 0.00 0.00 -0.01 | 0.00 0.00 | -1.34 -1.34"]}, "curves_in_HSE06": {"columns": "x | Q in u½Å | the cell's energy in eV above its own minimum, of Ga_Zn–N_O(+1) | of Ga_Zn–N_O(0). Brackets mark a point that the curve leaves out, as one charge's electrons are changing their state there or before it, and a dash one that wasn't obtained.", "points": ["-1.29 | -5.89 | 2.618 | (5.596)", "-0.98 | -4.46 | 1.421 | 4.223", "-0.67 | -3.04 | 0.623 | 3.129", "-0.35 | -1.60 | 0.162 | 2.219", "0.00 | 0.00 | 0.000 | 1.377", "0.25 | 1.14 | 0.072 | 0.870", "0.50 | 2.28 | 0.275 | 0.444", "0.75 | 3.42 | 0.585 | 0.130", "1.00 | 4.56 | 0.982 | 0.000", "1.27 | 5.79 | (1.492) | 0.230", "1.42 | 6.49 | – | 0.644", "1.59 | 7.23 | – | 1.460", "1.74 | 7.91 | – | 2.673"]}, "host_crystal": {"primitive_cell_Å": ["6.6346 0.0248 0.0275", "-1.6479 2.8543 0.0000", "1.6985 0.9806 8.6074"], "supercell_matrix": [[-2, -3, 1], [0, 3, -1], [-1, -3, -1]], "nearest_image_Å": 13.2, "means_over_directions_in_r²SCAN": {"optical_permittivity": 4.05, "static_permittivity": 11.9, "mean_longitudinal_optical_phonon_meV": 70}, "masses_of_one_band_and_valley_in_HSE06": {"electron": {"density_of_states": 0.25, "harmonic_mean": 0.25}, "hole": {"density_of_states": 2.1, "harmonic_mean": 1.7}}}, "notes_on_the_results": {"notes_with_values_in_HSE06_unless_they_name_another_method": ["This Ga_Zn–N_O(+1) lies 0.24 eV above the lowest that was found at that charge, and so is metastable. The level between the two charges' lowest states is at 1.40 eV from the valence band's edge."]}, "run_times": ["HSE06 relaxation and search for lower electronic states in our DFT code, 4 runs (168 atoms): 22 to 54 s each on one H100.", "HSE06 in our DFT code: both charges' relaxations, the points of both curves, and the searches for lower electronic states (168 atoms): 239 s on one H100.", "HSE06 relaxation of the perfect supercell, and band edges in the primitive cell, in our DFT code (168 atoms): 20 s on one H200.", "HSE06 electron–phonon couplings with the band edges in our DFT code (168 atoms): 171 s on one H100.", "DD-r²SCAN in our DFT code: both charges' relaxations, the points of both curves, and the searches for lower electronic states (168 atoms): 286 s on one H100.", "DD-r²SCAN relaxation of the perfect supercell, and band edges in the primitive cell, in our DFT code (168 atoms): 27 s on one H200.", "HISS in our DFT code: both charges' relaxations, the points of both curves, and the searches for lower electronic states (168 atoms): 284 s on one H100.", "HISS relaxation of the perfect supercell, and band edges in the primitive cell, in our DFT code (168 atoms): 41 s on one H200.", "r²SCAN in our DFT code: both charges' relaxations, the points of both curves, and the searches for lower electronic states (168 atoms): 1,178 s on 32 vCPUs (AMD EPYC 9755).", "r²SCAN relaxation of the perfect supercell, and band edges in the primitive cell, in our DFT code (168 atoms): 18 s on 32 vCPUs (AMD EPYC)."]}